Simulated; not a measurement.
{"formula": "NaUSiO5", "space_group": "C2/c", "property": "orbital make-up of the electronic states", "method": {"name": "r²SCAN+U (U = 1 eV on uranium), with Löwdin's projections of the states", "program": "dft", "known_error": "We haven't tested it with a U on an f shell, and without a U another choice of orbitals often changes a share by 10 to 60% of itself, and typically moves a centre by 0.1 eV, or by 0.3 for an early metal's d and 0.7 for a metal's p."}, "notes": ["The DFT code projects the states on free atoms' orbitals, made orthogonal by Löwdin's method, and our own script averages over energy, so counts and shares are approximate.", "A shell's centre is the mean energy of the middle 80% of its filled states, over all its element's atoms, and its marks are the means around their 10% and 90% points. Its count includes its share of the bonds, so a formally empty shell has one too.", "What a shell has below the lowest energy that is counted, as in the 2s bands of N, O and F, is left out, so its count can be short.", "Energies are from the valence-band top, and states are counted down to −12 eV. A shell may have gaps between its marks, so its centre is a mean and needn't be a level. Weight in a distant band can pull a mark far out, and the centre too.", "The U lowers the filled states of the shell that it acts on and raises the empty ones, so these figures depend on its size.", "In reality the 5f states of U are much changed by spin–orbit coupling and by correlation, which are left out, so their figures are only a rough guide.", "The shares of the highest filled and the lowest empty state are means over any states that are degenerate with them. Those within 0.3 eV can differ, since a flatter band nearby can outweigh that state.", "The rest of the states lies in shells that aren't named, such as most elements' outer s, or in no orbital, as between the atoms. Most metals' empty p shells aren't projected on, so their neighbours' counts and shares take in part of that weight.", "The d shell of U is wide enough to take in part of the neighbours' states, so its weight in the filled states can be too high.", "The remaining notes are on the crystal's structure and ground state.", "The ground state's moments on uranium are the spins alone, without the orbital moments that spin–orbit coupling brings. The real moments on uranium, and their order, may be quite different, or they may vanish.", "In our tests on UO₂, CeO₂ and CeF₃, the gap in r²SCAN+U was about 1 to 3 eV too narrow (against the measured gaps in Chen and Kaltsoyannis, J. Phys. Chem. C 126, 11426, 2022; Lukens et al., Chemical Science, 2023; and Itoh et al., Journal of Luminescence, 2009).", "With spin–orbit coupling a gap in r²SCAN+U is usually too narrow, so it needn't be nearer the real one than the gap without.", "r²SCAN+U can choose the wrong magnetic order, or give one to a crystal that really has none."], "caution": "The crystal's structure or ground state is in some doubt; see the notes after the results.", "structure": {"cell": {"a": 7.063, "b": 9.021, "c": 7.793, "beta": 114.61}, "sites": [["Na", "4e", 0, 0.3386, 0.25], ["U", "4a", 0, 0, 0], ["Si", "4e", 0, 0.678, 0.25], ["O", "4e", 0, 0.0857, 0.25], ["O", "8f", 0.0968, 0.2165, 0.635], ["O", "8f", 0.1768, 0.4326, 0.8965]], "relaxed_in": "r²SCAN+U (U = 1 eV on uranium)", "starting_structure": "a calculated one from the Alexandria database"}, "values": {"filled_shells": {"U 6d": {"electrons_per_atom": 1.6, "centre_eV": -4.09, "lower_mark_eV": -5.9, "upper_mark_eV": -2.5}, "U 5f": {"electrons_per_atom": 2.5, "centre_eV": -1.55, "lower_mark_eV": -4.0, "upper_mark_eV": 0.0}, "Si 3p": {"electrons_per_atom": 0.9, "centre_eV": -4.65, "lower_mark_eV": -5.5, "upper_mark_eV": -2.8}, "O 2p": {"electrons_per_atom": 4.9, "centre_eV": -3.07, "lower_mark_eV": -5.4, "upper_mark_eV": -1.5}}, "shares_within_0.3_eV_of_the_valence_band_top_percent": {"U 5f": 99, "O 2p": 1}, "shares_within_0.3_eV_of_the_conduction_band_bottom_percent": {"U 5f": 91, "O 2p": 6, "Si 3p": 1, "the rest": 3}, "shares_of_the_highest_filled_state_percent": {"U 5f": 99, "O 2p": 1}, "shares_of_the_lowest_empty_state_percent": {"U 5f": 92, "O 2p": 4, "the rest": 5}}, "ground_state": {"method": "r²SCAN+U", "program": "dft", "energy_above_hull_meV_per_atom": 0, "magnetic_order": "antiferromagnetic"}, "notes_on_the_results": {"notes": ["The remaining notes are on the crystal's structure and ground state.", "The electrons with a U may settle in several states, and this is the lowest that a search found in this cell."]}, "run_times": {"this_property": ["r²SCAN+U single point with density of states (16 atoms, 100 k-points, 968-point k-mesh for the density of states, spin-polarised): 80 s on 16 vCPUs (AMD EPYC)."]}}